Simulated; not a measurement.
{"formula": "Mg4IrPt3", "space_group": "P4/mmm", "property": "plasma frequency and Fermi velocity", "method": {"name": "r²SCAN", "program": "The DFT code and BoltzTraP2 26.3.1", "known_error": "In our tests on 28 metals, its plasma frequencies missed the measured ones by 13% in the median and were mostly too high, most of all in the magnets Fe and FeSn, at 1.7 and 2.6 times the measured."}, "notes": ["BoltzTraP2 interpolated the bands from 2673 irreducible k-points. The sums over the Fermi surface are at 300 K, without spin–orbit coupling. The plasma frequency is Drude's, unscreened. All electrons are taken to have one mean free path λ, which isn't calculated. Correlations that make electrons heavier are left out."], "caution": "The crystal's structure or ground state is in some doubt; see the notes after the results.", "structure": {"cell": {"a": 3.149, "c": 12.268}, "sites": [["Mg", "2g", 0, 0, 0.1205], ["Mg", "2g", 0, 0, 0.3739], ["Ir", "1c", 0.5, 0.5, 0], ["Pt", "1d", 0.5, 0.5, 0.5], ["Pt", "2h", 0.5, 0.5, 0.2488]], "relaxed_in": "r²SCAN", "starting_structure": "a calculated one from the Alexandria database"}, "values": {"plasma_frequency_eV": 5.3, "rms_fermi_velocity_1e5_m_per_s": 7.12, "resistivity_times_mean_free_path_1e-16_ohm_m2": 14.4, "lowest_plasma_frequency_eV": 5.24, "highest_plasma_frequency_eV": 5.42, "resistivity_times_mean_free_path_along_best_axis_1e-16_ohm_m2": 12.9, "resistivity_times_mean_free_path_along_worst_axis_1e-16_ohm_m2": 18.9}, "ground_state": {"method": "r²SCAN", "program": "dft", "energy_above_hull_meV_per_atom": 26, "magnetic_order": "none"}, "notes_on_the_results": {"notes": ["The plasma frequency is 5.24 eV in the ab plane and 5.42 along c, with a root mean square of 5.30. On their own k-mesh, these sums have 0.32 states per eV and atom at the Fermi level.", "The resistivity times λ is 12.9 × 10⁻¹⁶ Ω m² in the ab plane and 18.9 along c, with a harmonic mean of 14.4.", "The remaining notes are on the crystal's structure and ground state.", "Another structure of this formula, one built by analogy with a form of Li₃Mg₄Ir, in space group P4/mmm too but with its atoms arranged differently, lies 13 meV per atom below the crystal."]}, "run_times": {"this_property": ["r²SCAN single point with band energies, 2 runs (8 atoms, 392 k-points): 15 s (bands at 77 k-points) and 20 s (bands at 180 k-points) on 4 vCPUs (AMD EPYC).", "r²SCAN single point with band energies, 8 runs (8 atoms, 392 k-points): from 11 s (bands at 320 k-points) to 18 s (bands at 1,080 k-points) on 16 vCPUs (AMD EPYC), summing to 1.9 min.", "BoltzTraP2, band interpolation and Boltzmann transport, 5 runs (8 atoms, 9 bands): from 23 s (180 irreducible k-points) to 1.8 min (2,673 irreducible k-points) on 4 vCPUs (AMD EPYC), summing to 3.6 min.", "Together these used 47 vCPU-minutes."]}}